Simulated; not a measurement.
{"formula": "Be(H2PO2)2", "space_group": "P4_12_12", "property": "point defect", "of": {"defect": "Cu on Be's site"}, "method": {"name": "r²SCAN+rVV10 supercell at one k-point, searched from several starting structures in PBEsol, corrected for its size, and set against HSE06's band edges", "program": "VASP 6.6.1, with our DFT code for the band edges and the permittivity, and pydefect 0.10.1 for the correction", "known_error": "Twenty-four acceptors' levels were 0.26 eV from measured ones on average, and mostly too deep; formation energies were 0.5 eV off for Schottky and Frenkel pairs, nearly all in halides, and a like calculation of neutral oxygen vacancies was 0.8 eV off."}, "notes": ["Charges from +1 to −3 were calculated, in a supercell of 176 atoms whose images lie 10.0 Å apart. There, at one mean-value k-point, away from Γ, VASP relaxed 18 defect structures with PBEsol, and then, with r²SCAN+rVV10, the best at each charge that the defect held. A relaxation stops, often at its first step in the second functional, once it is predicted to gain under 4 meV more in the first or 8 meV in the second, and that gain is counted. One that runs out of steps may have up to 50 meV left. The size correction (after Kumagai and Oba) uses a static permittivity of 3.9 to 4.2 by axis.", "Only the nearest neighbours are listed, so longer bonds may be left out.", "The remaining notes are on the crystal's structure and ground state.", "The gap in r²SCAN+rVV10 is typically 20 to 30% too narrow, by our tests."], "caution": "Some of these results are doubtful; see the notes after them.", "structure": {"cell": {"a": 4.998, "c": 19.024}, "sites": [["Be", "4a", 0.01, 0.01, 0], ["H", "8b", 0.0075, 0.1623, 0.1851], ["H", "8b", 0.018, 0.4378, 0.3543], ["P", "8b", 0.0036, 0.4411, 0.1752], ["O", "8b", 0.0565, 0.2197, 0.9362], ["O", "8b", 0.0617, 0.7113, 0.9715]], "relaxed_in": "r²SCAN+rVV10", "starting_structure": "a measured one from the Crystallography Open Database"}, "values": {"stable_charges": null, "transition_levels": null, "formation_energy_with_fermi_level_at_valence_band_top_eV": null, "formation_energy_with_fermi_level_in_mid_gap_eV": null}, "ground_state": {"method": "r²SCAN+rVV10", "program": "our DFT code", "energy_above_hull_meV_per_atom": 32, "magnetic_order": "none"}, "notes_on_the_results": {"notes": ["The band edges are HSE06's, by our DFT code, 7.5 eV apart. Aligned by the mean electrostatic potential, HSE06's valence-band top lies 0.71 eV below r²SCAN+rVV10's, and its conduction-band bottom 0.39 eV above r²SCAN+rVV10's, whose gap is 6.42 eV with the supercell's settings. Unless it is said below, a deep level stays put while those edges move, so its depth changes by that edge's shift.", "The defect's levels aren't settled, since at a charge of +1 a run didn't finish or didn't settle, and at a charge of −2 and −3 the whole cell rearranged. Started from the same rearrangement, the perfect supercell gains nothing that matters in PBEsol, so the rearrangement is the defect's own, and reaches too far for this cell.", "The study goes on without counting those runs of the defect, so none of the numbers below is settled. That leaves no calculated state at a charge of −2 and −3, though one there may be stable. It may lie far lower, so any formation energy below may be far too high, and any charge beyond those that were calculated is a guess. As the Fermi level rises through the gap, the defect's charge goes from +1 to 0, then −1. (+1/0) lies 0.59 eV above the valence-band top and 6.92 eV below the conduction-band bottom. (0/−1) lies 4.22 eV above the valence-band top and 3.30 eV below the conduction-band bottom.", "At a charge of −1, it has 4 O at 1.93 to 2.18 Å, where Be had 4 O at 1.61 Å, and lies 0.3 Å off the site. At a charge of 0, with one unpaired electron and 75% of the atoms' spin on one Cu, it has 4 O at 1.91 to 1.94 Å, where Be had 4 O at 1.61 Å. At a charge of +1, it has 4 O at 1.84 to 1.88 Å, where Be had 4 O at 1.61 Å, and 4 O atoms have moved 0.6 to 0.7 Å off their sites.", "Formation energy, not settled: 2.76 eV with the Fermi level in mid-gap (2.17 eV at the valence-band top and −0.53 eV at the conduction-band bottom), with chemical potentials, counted from the elements at 0 K, of −0.73 eV for Cu and −3.28 eV for Be, in equilibrium with solid PH₃ from our own calculations, solid BeP₂O₆ from the Materials Project, solid Be₃(PO₄)₂·2H₂O from the Materials Project, solid P₁₅H (structure by analogy) and solid CuP₁₀ from the Materials Project. By these energies the crystal can't form from H₂ and O₂ at 1000 K and 1 bar (−0.71 eV for H and −1.10 eV for O), so, of the growths that its competing phases allow, the one that needs the least of those gases is taken, whether or not it is the best. Where the energy is below zero, the defect would form until it had moved the Fermi level. These energies put the crystal 32 meV per atom above its competing phases of other formulas, so it is taken as level with them, which narrows the chemical potentials' range or fixes them.", "At a charge of −1 the defect can capture a hole from the valence-band top, which frees 4.22 eV. Its luminescence isn't settled, since its levels aren't, so these numbers are only for information. The atoms then move, by 5.8 amu^½ Å in mass-weighted distance, and give 1.13 eV to phonons, so the emission peaks at 3.09 eV. Of that relaxation, 0.19 eV is the correction for the cell's size, mostly for the ions' polarisation beyond it. The motion and its forces are only those within the cell. By the forces that set off that motion, the phonons' mean energy is 65 meV, and so the Huang–Rhys factor is 17. That makes the band 0.64 eV wide at half its height in the cold, and 0.69 eV at 300 K. The two states' parabolas cross 2.1 eV up, which is the classical barrier to capture without light. Any error in HSE06's gap passes into these energies.", "At a charge of +1, −2 and −3 at least one starting structure didn't settle, or rearranged the whole cell, and is left out. Where Cu has a partly filled d or f shell, its levels are less sure, since r²SCAN misplaces such a shell.", "These further numbers aren't settled. States at a charge of −2 and −3 aren't counted, since the whole cell rearranged. If they are counted, then by r²SCAN+rVV10's own states, at +1, 0, −1, −2 and −3, (−1/−3) lies 1.41 eV below the conduction-band bottom, and the uncounted state at a charge of −2 misses being stable by 0.74 eV.", "The remaining notes are on the crystal's structure and ground state.", "Its volume ends 6% smaller than in the measured structure from which it began. The calculation leaves out thermal and zero-point expansion."]}, "run_times": {"this_property": ["Our DFT code, r²SCAN single point (44 atoms, 32 k-points): 18 s on 4 vCPUs (AMD EPYC).", "Our DFT code, r²SCAN single point (44 atoms, 98 k-points): 16 s on 16 vCPUs (AMD EPYC).", "Our DFT code, r²SCAN single point with band energies (44 atoms, 32 k-points, bands at 26 k-points): 21 s on 16 vCPUs (AMD EPYC).", "Our DFT code, r²SCAN single point with band energies (44 atoms, 32 k-points, bands at 3 k-points): 21 s on 4 vCPUs (AMD EPYC).", "Our DFT code, HSE06 single point (44 atoms, 16 k-points): 65 s on 16 vCPUs (Intel Xeon).", "Our DFT code, r²SCAN single point with band energies (44 atoms, 36 k-points, bands at 4 k-points): 23 s on 4 vCPUs (Intel Xeon).", "Our DFT code, r²SCAN DFPT Γ-point phonons, permittivity and Born charges with their ground state (44 atoms, 32 k-points, further k-points of its own for the field's response): 2.6 min on 16 vCPUs (Intel Xeon).", "pydefect, finite-size charge corrections, 16 runs: 2 to 4 s each on 4 vCPUs, summing to 38 s.", "Its runs, timed or not, include those on the perfect crystal, and any on an element, but not those behind its hull of competing phases."]}}